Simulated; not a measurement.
{"formula": "Fe2Ni9Sb", "space_group": "P4/mmm", "property": "magnetocrystalline anisotropy and orbital moments", "method": {"name": "r²SCAN with spin–orbit coupling, in the projected form, by second variation, summed by tetrahedra", "program": "dft", "known_error": "On 20 ferromagnetic metals in our tests, given their measured structures and orders, it had the measured easy direction for 16 and the anisotropy constant within a factor of two for 10, but another order can reverse its sign. r²SCAN has no unique form for spins that can tilt. On 60 random magnets with small cells, in the DFT code but with smearing, older PAW data and coarser k-meshes, the spin–orbit part in its multicollinear form, which we trust less, differed from the projected form's by a median of 21%, and had the other sign for 6. In the projected form, second variation came within 10% of self-consistent runs for 56 of the 58 of those that had both."}, "notes": ["These values belong to the calculated collinear order, which may well not be the real one, and another order would have others.", "The anisotropy is for 0 K, and includes the dipolar energy. We haven't tested the orbital moments against measurements.", "The remaining notes are on the crystal's structure and ground state.", "r²SCAN puts the magnetic metals Cr, Fe and Co too low in energy beside many of their compounds, so one that has been made can seem unstable, most of all where that element is among its competing phases.", "r²SCAN can give a metal moments that are too large, or that the real one lacks, and can choose the wrong order."], "caution": "The crystal's structure or ground state is in some doubt; see the notes after the results.", "structure": {"cell": {"a": 3.587, "c": 10.686}, "sites": [["Fe", "2g", 0, 0, 0.3405], ["Ni", "1c", 0.5, 0.5, 0], ["Ni", "2e", 0, 0.5, 0.5], ["Ni", "2h", 0.5, 0.5, 0.3387], ["Ni", "4i", 0, 0.5, 0.1803], ["Sb", "1a", 0, 0, 0]], "relaxed_in": "r²SCAN", "starting_structure": "a calculated one from the Alexandria database"}, "values": {"anisotropy_constant_MJ_per_m3": -0.78, "anisotropy_energy_meV_per_magnetic_atom": -0.067, "easy_plane_at_right_angles_to": "c", "direction_is_clear_of_the_k_point_error": true, "orbital_moments_μB": {"spins along c": {"Fe": 0.051, "Ni2": 0.046, "Ni3": 0.044, "Ni4": 0.038}, "spins along a": {"Fe": 0.052, "Ni2": 0.045, "Ni3": 0.046, "Ni4": 0.033}}}, "ground_state": {"method": "r²SCAN", "program": "dft", "energy_above_hull_meV_per_atom": 27, "magnetic_order": "antiferromagnetic", "kind_of_order_is_decided_in_this_method": false}, "notes_on_the_results": {"notes": ["In the calculated order, spins are parallel out to 3.59 Å, and opposed in all of the Ni4–Ni4 pairs at 3.85 Å and in none of the Ni2–Ni4 pairs at 4.25 Å. An element's sites are numbered as they come in the structure. The real crystal's pattern can be another.", "Spin–orbit coupling is added to the collinear state by second variation. In r²SCAN the spin moments within atomic spheres are Fe ±3.24, Ni2 ±0.82, Ni3 ±0.79, Ni4 ±0.58 μB. The magnetic atoms are taken to be those of Fe, Ni2, Ni3 and Ni4.", "The spins lie in the plane at right angles to c. Along c they cost 0.067 meV per magnetic atom more, so K = −0.78 MJ/m³, to within about 0.08 from the k-points and how they are summed.", "In meV per magnetic atom, the energy along a less that along c is made of −0.011 from spin–orbit coupling in second variation with smearing, −0.014 from removing the smearing and −0.042 from the dipolar fields between the atoms (without a sample's shape). Half the change in each element's spin–orbit energy is Fe −0.007, Ni −0.006, Sb +0.002. That splits what two elements cause together equally between them, and would add up to the first part if second order were exact. The shares leave out what removing the smearing adds, so they are at best a rough guide to which element causes the anisotropy.", "Orbital moments are means over a site's atoms, projected on orthogonalised (Löwdin) atomic orbitals, in second variation, and positive where parallel to the atom's spin.", "The dipolar part is summed over the spin density of the run without spin–orbit coupling. It leaves out each atom's field on itself, taking an atom to be all the points that lie nearest to it.", "In its projected form, r²SCAN sees the spin density only along the direction that is being tested, so a tilt of the spins away from that direction has no exchange field.", "The finest k-mesh has 4,374 points. The directions' energies are summed on it by tetrahedra, which have no smearing but converge more slowly with the k-mesh. The density, the spin and orbital moments and the elements' shares have a Gaussian smearing of 0.1 eV. The PAW data and the cutoff, of 561 eV, are the defaults of the DFT code.", "The remaining notes are on the crystal's structure and ground state.", "The magnetic order is undecided, since the lowest states are too close to rank with confidence."]}, "run_times": {"this_property": ["r²SCAN single point (24 atoms, 162 k-points, spin-polarised): 43 s on 8 vCPUs (Intel Xeon).", "NumPy and SciPy, dipolar sum over the spin density: 10 s on 8 vCPUs (Intel Xeon).", "r²SCAN single point with force-theorem magnetic anisotropy, continued from the converged state, 3 runs (24 atoms, 162 k-points, spin-polarised): from 2.7 min to 17 min (4,374-point k-mesh for the non-self-consistent bands) on 8 vCPUs (Intel Xeon), summing to 27 min.", "Together these used 3.7 vCPU-hours."]}}